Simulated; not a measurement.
{"formula": "MnCoRuGa", "space_group": "F-43m", "property": "magnetic ground state among collinear orders", "method": {"name": "r²SCAN", "program": "dft", "known_error": "On metals of V to Ni other than oxides and halides in our tests, it told rightly whether a magnet has a net moment or is an antiferromagnet in 82 of 96, made strong magnets' net moments 14% too large on average, and gave moments to 13 of 22 that have no magnetic order. Its competing phases and elements may have used any of our builds. Put on one zero, their energies agreed within 0.13 meV per atom in nine of ten, but about one magnetic run in fifty ended in another state."}, "notes": ["The moments are spins alone, and a site's is that within a sphere whose radius is about 0.4 of its atom's shortest bond.", "r²SCAN puts the magnetic metals Cr, Fe and Co too low in energy beside many of their compounds, so one that has been made can seem unstable, most of all where that element is among its competing phases.", "Plain r²SCAN's moments in the antiferromagnetic metals that we tested were about right where the measured ones are large, but 1 to 2 μB too high where those are about 2 μB or less. Plain r²SCAN also gives moments, small or large, to many metals that have no magnetic order."], "caution": "Some of these results are doubtful; see the notes after them.", "values": {"magnetic_order": "antiferromagnetic", "kind_of_order_is_decided_in_this_method": true, "net_moment_μB_per_formula_unit": 0.0, "site_moments_μB": {"Mn": [3.29, -3.29], "Co": [1.29, -1.29], "Ga": [0.03, -0.03]}, "list_of_orders": [{"order": "the ground state's order (spins opposed in 1/4 of the Co–Mn pairs at 2.53 Å and half of the Co–Co pairs at 4.13 Å)", "energy_meV_per_magnetic_atom": -112}, {"order": "spins opposed in 1/4 of the Co–Mn pairs at 2.53 Å and none of the Co–Co pairs at 4.13 Å", "energy_meV_per_magnetic_atom": -12.6}, {"order": "spins opposed in half of the Co–Mn pairs at 2.53 Å and none of the Co–Co pairs at 4.13 Å", "energy_meV_per_magnetic_atom": -3.4}, {"order": "parallel spins (0.8 μB on Co)", "energy_meV_per_magnetic_atom": 0}]}, "structure": {"cell": {"a": 5.878}, "sites": [["Mn", "4a", 0, 0, 0], ["Co", "4c", 0.25, 0.25, 0.25], ["Ru", "4d", 0.75, 0.75, 0.75], ["Ga", "4b", 0.5, 0.5, 0.5]], "relaxed_in": "r²SCAN", "starting_structure": "a calculated one from the Open Quantum Materials Database"}, "ground_state": {"method": "r²SCAN", "program": "dft", "energy_above_hull_meV_per_atom": 23}, "notes_on_the_results": {"notes": ["By their coarse meshes of k-points, the list's energies can be several meV off.", "Spins are opposed in 1/4 of the Co–Mn pairs at 2.55 Å.", "This is the lowest state found from 11 collinear starts. The list's distances and energies, per Mn or Co atom, are from rougher runs with fewer k-points, on the structure relaxed from parallel spins. With the two compared states relaxed and with the full k-points, this state lies 128 meV per Mn or Co atom below parallel spins. The list leaves out further states, from +18.2 up.", "In its magnetic order, a distortion strains the crystal by up to 1.0% and shifts atoms by up to 0.04 Å, which is averaged out in the structure that is given."]}}